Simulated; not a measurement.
{"formula": "La2Pt4CuGa3", "space_group": "P-4m2", "property": "electric field gradients and quadrupole couplings", "method": {"name": "r²SCAN", "program": "dft", "known_error": "In our tests on 74 crystals, 83 quadrupole couplings of various elements lay typically 10% from the measured ones, and within 25% four times in five, though small ones can be far off."}, "notes": ["Spin–orbit coupling is left out, which can move the gradients at and beside Pt. In our tests it moved some heavy elements' by next to nothing, and Bi's in Bi₂Se₃ by over half."], "caution": "Some of these results are doubtful; see the notes after them.", "values": {"sites": null}, "structure": {"cell": {"a": 4.191, "c": 10.884}, "sites": [["La", "2g", 0, 0.5, 0.2585], ["Pt", "1a", 0, 0, 0], ["Pt", "1b", 0.5, 0.5, 0], ["Pt", "2g", 0, 0.5, 0.6375], ["Cu", "1c", 0.5, 0.5, 0.5], ["Ga", "1d", 0, 0, 0.5], ["Ga", "2g", 0, 0.5, 0.8694]], "relaxed_in": "r²SCAN", "starting_structure": "a calculated one from the Alexandria database"}, "ground_state": {"method": "r²SCAN", "program": "dft", "energy_above_hull_meV_per_atom": 14, "magnetic_order": "none"}, "notes_on_the_results": {"notes": ["The gradients are for atoms at rest. Vzz is the tensor's principal value of largest size, in 10²¹ V/m², and η its asymmetry. A site's number counts its element's sites in the structure's order. None is given as a value, since a gradient at Pt didn't settle.", "The gradient at Pt1 didn't settle, since its Vzz of about +0.43 changes by 0.39 on a coarser mesh of k-points.", "The gradient at Pt2 didn't settle, since its Vzz of about 0.00 changes by 0.18 on a coarser mesh of k-points.", "At Pt3, Vzz = +18.6 at right angles to c and η = 0.92.", "By Löwdin's projections, Pt3's d orbitals hold 9.05 electrons, and dxy + dx²−y² − (dxz + dyz)/2 − dz² is −0.06, with z along the axis of Vzz. These counts move charge from anions to cations, so they compare only between sites with like neighbours, and to about 0.03 electron. A positive imbalance makes Vzz more positive, but uneven p orbitals, which aren't counted, often outweigh it.", "Vzz at other sites: La −4.60, Cu +0.35, Ga1 −4.46, Ga2 −4.19.", "At another element's site that isn't called unsure, a coarser mesh of k-points may change the gradient by up to a quarter, or by 0.04 × 10²¹ V/m² where it is small."]}, "run_times": {"this_property": ["r²SCAN single point with electric field gradients (10 atoms, 1,960 k-points, 800 eV cutoff): 1.9 min on 16 vCPUs (AMD EPYC).", "r²SCAN single point with electric field gradients (10 atoms, 968 k-points, 800 eV cutoff): 4.0 min on 4 vCPUs (AMD EPYC).", "r²SCAN single point (10 atoms, 432 k-points): 24 s on 4 vCPUs (AMD EPYC).", "Together these used 47 vCPU-minutes."]}}